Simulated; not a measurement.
{"formula": "NaTl2PS4", "space_group": "I-42m", "property": "Bader charges", "method": {"name": "r²SCAN+rVV10, with Bader's analysis of the density", "program": "our DFT code", "known_error": "In our tests on over 100 crystals, our DFT code's and VASP's mean charges of an element differed by 0.01 e in the median, and by about 0.3 e at most, in perchlorates, where our DFT code's match a calculation with all the electrons."}, "notes": ["A Bader charge is not an oxidation state: in a salt it's usually smaller, and in an alloy it also counts how the atoms share the space.", "Our own script averages the atoms' charges, and gives any maximum of the density on a bond between two like atoms of a non-metal or metalloid to those atoms.", "The values leave out spin–orbit coupling.", "The remaining notes are on the crystal's structure and ground state.", "The gap in r²SCAN+rVV10 is typically 20 to 30% too narrow, by our tests.", "With spin–orbit coupling a gap in r²SCAN+rVV10 is usually too narrow, so it needn't be nearer the real one than the gap without."], "values": {"mean_charges_e": {"Na": 0.86, "Tl": 0.61, "P": 1.48, "S": -0.89}, "mean_basin_volumes_Å3": {"Na": 10.0, "Tl": 28.4, "P": 10.7, "S": 30.1}}, "structure": {"cell": {"a": 7.629, "c": 6.797}, "sites": [["Na", "2a", 0, 0, 0], ["Tl", "4c", 0, 0.5, 0], ["P", "2b", 0, 0, 0.5], ["S", "8i", 0.1547, 0.1547, 0.3223]], "relaxed_in": "r²SCAN+rVV10", "starting_structure": "a calculated one, made by putting other elements into a structure from the Materials Project or the Crystallography Open Database and relaxing it with the learned potential PET-OMat"}, "ground_state": {"method": "r²SCAN+rVV10", "program": "our DFT code", "energy_above_hull_meV_per_atom": 30, "magnetic_order": "none"}, "notes_on_the_results": {"notes": ["The remaining notes are on the crystal's structure and ground state.", "The crystal's relaxation began in space group P-42_1c with 16 atoms in the primitive cell, and ended within 0.03 Å of the higher symmetry of space group I-42m."]}, "run_times": {"this_property": ["Our DFT code, r²SCAN+rVV10 single point with Bader charges (8 atoms, 192 k-points): 20 s on 4 vCPUs (AMD EPYC)."]}}